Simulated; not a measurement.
{"formula": "YbMn2As2", "space_group": "P-3m1", "property": "Bader charges", "method": {"name": "r²SCAN, with Bader's analysis of the density", "program": "our DFT code", "known_error": "In our tests on over 100 crystals, our DFT code's and VASP's mean charges of an element differed by 0.01 e in the median, and by about 0.3 e at most, in perchlorates, where our DFT code's match a calculation with all the electrons."}, "notes": ["A Bader charge is not an oxidation state: in a salt it's usually smaller, and in an alloy it also counts how the atoms share the space.", "Our own script averages the atoms' charges, and gives any maximum of the density on a bond between two like atoms of a non-metal or metalloid to those atoms.", "Electrons between the atoms, as in an electride, count as an atom's unless the density has a maximum there.", "The values leave out spin–orbit coupling.", "The remaining notes are on the crystal's structure and ground state.", "r²SCAN binds trivalent Yb too weakly, by about 0.6 eV for each Yb atom beyond its usual error, and divalent YbCl₂ by 0.4, in our tests against measurement.", "r²SCAN can give a metal moments that are too large, or that the real one lacks, and can choose the wrong order.", "r²SCAN's large moments on Mn made several metals' volumes over 5% too large in our tests."], "caution": "The crystal's structure or ground state is in some doubt; see the notes after the results.", "structure": {"cell": {"a": 4.192, "c": 6.803}, "sites": [["Yb", "1a", 0, 0, 0], ["Mn", "2d", "1/3", "2/3", 0.3773], ["As", "2d", "1/3", "2/3", 0.748]], "relaxed_in": "r²SCAN", "starting_structure": "a measured one from the Crystallography Open Database"}, "values": {"mean_charges_e": {"Yb": 1.47, "Mn": 0.81, "As": -1.55}, "mean_basin_volumes_Å3": {"Yb": 16.5, "Mn": 14.5, "As": 29.0}}, "ground_state": {"method": "r²SCAN", "program": "our DFT code", "energy_above_hull_meV_per_atom": 0, "magnetic_order": "antiferromagnetic"}, "notes_on_the_results": {"notes": ["The remaining notes are on the crystal's structure and ground state.", "r²SCAN puts ytterbium's filled 4f states too high, which often closes a gap. In that functional the crystal's electrons nearly fill whole bands, so the real one may well be a semiconductor.", "Spin–orbit coupling takes the ground state's density of states at the Fermi level from 0.16 to 0.91 per eV per atom. So large a change may come from a sharp peak, and is then unreliable."]}, "run_times": {"this_property": ["Our DFT code, r²SCAN single point with Bader charges (5 atoms, 972 k-points, spin-polarised): 1.9 min on 4 vCPUs (AMD EPYC)."]}}